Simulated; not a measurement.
{"material": "ZrBi on SiGe(001)", "family": "metallic compounds on silicon and germanium", "design": {"semiconductor": "SiGe", "face": "(001)", "contact": "ZrBi"}, "name": "ZrBi on SiGe(001)", "semiconductor": "SiGe", "semiconductor_face": "(001)", "contact": "ZrBi", "contact_structure": "relaxed from COD 8100032", "contact_space_group": "Cmcm", "spin": "none, so any magnetic order is left out", "terminating_element": null, "segregated_element": null, "method": "Periodic cells of alternating semiconductor and contact, each with two interfaces and its own orientation of the contact, which takes the strain. The learned potential PET-MAD chose each cell's endings and arrangement. Our DFT code then relaxed all but the semiconductor's middle in r²SCAN (PAW, 480 eV). A barrier joins r²SCAN's Fermi level to the bulk's HSE06 band edges through the electrostatic potential in that middle, with spin–orbit coupling in the valence edge. It and the interface energy are means of the cell's two interfaces. The interface energy is against the bulk semiconductor and the strained contact, whose strain energy is the learned potential's, at the chemical potentials given, which are in the middle of any range that is left free, and against the pure element for any added atoms. That with no reservoir has each cell at the potentials that favour it least, of those that the two crystals allow. A relaxation has settled once its forces are under 0.12 eV/Å and the next step promises under 0.03 eV, or once they are under 0.35 eV/Å and two steps have gained under 0.03 eV.", "check_against_measurements": {"summary": "This method failed its comparison with measurements on such contacts. Against published barriers of 12 compound contacts on Si and Ge, half of them sputtered nitrides and most with one reading, it was 0.30 eV off (root mean square). The difference between two contacts was 0.36 eV off, which is worse than the 0.26 eV of predicting none, and had the right sign in only 7 of 18 pairs that differ by 0.2 eV or more. Three of the nitrides, including the worst miss, had an amorphous layer at the interface, which the calculation lacks, but it fails without them too. SiGe and interface energies are unchecked. So these values are this method's, and aren't known to be a real contact's.", "properties": {}}, "notes": ["with one cell, the barrier is that of the arrangement found, and another search could give a different one", "every interface is clean and at 0 K; the search lets the outer 3 to 4 Å of each crystal mix, which for a reactive metal can take up most or all of the contact, as that may be only 11 Å thick", "the search is short and can miss the lowest arrangement, and the barriers have no image lowering or band bending", "the k-mesh is shifted to leave out the zone's centre, so states at a band's very edge aren't sampled; a negative barrier means that the Fermi level lies in the band, and its size is rough", "VASP supplied the band edges' small steps from the k-mesh to the true extrema, and the spin–orbit shift", "SiGe is an ordered crystal, which stands for the alloy with equal parts"], "electron_barrier_eV": 0.37, "hole_barrier_eV": 0.66, "hse06_band_gap_eV": 1.03, "interface_energy_J_per_m2": 0.85, "interface_energy_with_no_reservoir_J_per_m2": 1.17, "values_are": "means over the cells", "cells_without_a_result": 0, "barrier_standard_error_eV": 0.14, "barrier_standard_error_is": "from the 0.14 eV by which such a contact's cells usually scatter", "chemical_potentials_against_the_elements_eV": {"Si": 0.01, "Ge": 0.01, "Zr": -0.48, "Bi": -0.48}, "cells": [{"contact_face": "(001)", "contact_strains_percent": [2.3, -4.9], "area_angstrom2": 61.5, "formula": "Bi18Ge36Si33Zr23", "electron_barrier_eV": 0.37, "hole_barrier_eV": 0.66, "interface_energy_J_per_m2": 0.85, "rough_electron_barriers_at_the_semiconductors_upper_and_lower_faces_from_the_field_in_its_middle_eV": [0.44, 0.3], "k_mesh": [4, 4, 1], "largest_force_eV_per_angstrom": 0.068, "relaxation_settled": true, "thickest_mixed_layer_angstrom": 0.9, "contact_atoms": 41, "contact_atoms_over_3.6_angstrom_from_the_semiconductors": 25, "structure_from_the_learned_potential": {"lattice_angstrom": [[7.841, 0.0, 0.0], [0.0, 7.841, 0.0], [0.371, -1.548, 40.14]], "species": ["Bi", "Bi", "Bi", "Zr", "Zr", "Zr", "Ge", "Zr", "Si", "Zr", "Zr", "Ge", "Ge", "Ge", "Si", "Si", "Si", "Si", "Ge", "Ge", "Ge", "Ge", "Si", "Si", "Si", "Si", "Ge", "Ge", "Ge", "Ge", "Si", "Si", "Si", "Si", "Ge", "Ge", "Ge", "Ge", "Si", "Si", "Si", "Si", "Ge", "Ge", "Ge", "Ge", "Si", "Si", "Si", "Si", "Ge", "Ge", "Ge", "Ge", "Si", "Si", "Si", "Si", "Ge", "Ge", "Ge", "Ge", "Si", "Si", "Si", "Si", "Ge", "Ge", "Ge", "Ge", "Si", "Si", "Si", "Si", "Ge", "Ge", "Ge", "Zr", "Zr", "Ge", "Zr", "Zr", "Zr", "Bi", "Bi", "Bi", "Bi", "Bi", "Bi", "Zr", "Zr", "Zr", "Zr", "Zr", "Zr", "Bi", "Bi", "Bi", "Zr", "Zr", "Zr", "Bi", "Bi", "Bi", "Bi", "Bi", "Bi", "Zr", "Zr", "Zr"], "cartesian_positions_angstrom": [[3.922, 7.689, -13.795], [1.702, 2.718, -13.587], [6.876, 5.329, -13.467], [6.541, 2.29, -13.312], [3.949, 4.688, -13.1], [0.982, 7.665, -12.816], [4.385, 2.295, -11.489], [5.885, 7.644, -11.453], [3.003, 0.411, -10.963], [1.829, 3.878, -10.78], [6.189, 4.154, -10.715], [7.755, 1.794, -10.679], [3.864, 5.918, -10.508], [0.272, 6.12, -10.464], [5.753, 1.905, -9.283], [1.909, 1.636, -9.243], [5.964, 6.059, -8.962], [2.067, 5.873, -8.858], [5.944, 3.914, -7.707], [2.011, 3.753, -7.699], [5.803, 0.152, -7.587], [1.884, 7.829, -7.524], [3.962, 3.906, -6.306], [3.868, 0.018, -6.204], [0.045, 3.9, -6.296], [-0.076, 0.012, -6.203], [3.921, 5.881, -4.852], [3.921, 1.96, -4.852], [0.0, 5.881, -4.852], [0.0, 1.96, -4.852], [5.881, 1.96, -3.465], [5.881, 5.881, -3.465], [1.96, 1.96, -3.465], [1.96, 5.881, -3.465], [5.881, 3.921, -2.079], [5.881, 0.0, -2.079], [1.96, 3.921, -2.079], [1.96, 0.0, -2.079], [0.0, 0.0, -0.693], [0.0, 3.921, -0.693], [3.921, 0.0, -0.693], [3.921, 3.921, -0.693], [0.0, 1.96, 0.693], [0.0, 5.881, 0.693], [3.921, 1.96, 0.693], [3.921, 5.881, 0.693], [1.96, 5.881, 2.079], [1.96, 1.96, 2.079], [5.881, 5.881, 2.079], [5.881, 1.96, 2.079], [1.96, 0.0, 3.465], [1.96, 3.921, 3.465], [5.881, 0.0, 3.465], [5.881, 3.921, 3.465], [3.921, 3.921, 4.852], [3.921, 0.0, 4.852], [7.841, 3.921, 4.852], [7.841, 0.0, 4.852], [3.919, 5.885, 6.224], [3.931, 1.949, 6.232], [7.813, 5.878, 6.249], [7.867, 1.967, 6.271], [1.961, 5.886, 7.593], [5.871, 1.982, 7.636], [5.841, 5.876, 7.656], [2.012, 1.929, 7.668], [2.048, 3.946, 8.966], [5.84, 0.02, 9.008], [5.764, 3.918, 9.05], [1.976, 7.781, 9.046], [0.032, 3.836, 10.195], [7.779, 7.725, 10.383], [3.958, 0.056, 10.49], [3.774, 4.185, 10.643], [0.029, 1.938, 11.693], [0.113, 5.584, 11.79], [3.602, 2.039, 11.854], [5.845, 3.658, 12.192], [1.825, 7.696, 12.282], [4.353, 6.258, 12.32], [1.488, 3.127, 13.812], [6.667, 5.987, 14.128], [4.183, 0.721, 14.167], [7.166, 1.087, 14.635], [4.474, 3.727, 14.887], [1.868, 6.251, 14.91], [7.565, 4.104, 16.395], [2.295, 1.526, 16.418], [4.956, 6.775, 16.51], [2.726, 4.535, 17.271], [5.336, 1.914, 17.261], [0.096, 7.131, 17.296], [5.281, 7.078, 19.373], [0.052, 4.463, 19.321], [2.656, 1.862, 19.322], [7.484, 1.454, 19.351], [2.258, 6.678, 19.368], [4.872, 4.058, 19.362], [2.723, 4.538, 21.488], [5.338, 1.906, 21.442], [0.107, 7.142, 21.445], [4.957, 6.722, 22.235], [7.554, 4.155, 22.239], [2.346, 1.527, 22.218], [7.135, 1.102, 23.845], [1.834, 6.335, 23.946], [4.508, 3.668, 23.923], [1.5, 3.332, 24.582], [4.17, 0.68, 24.525], [6.721, 5.956, 24.661]]}, "structure_relaxed_in_r2scan": {"lattice_angstrom": [[7.841, 0.0, 0.0], [0.0, 7.841, 0.0], [0.461, -1.497, 40.147]], "species": ["Bi", "Bi", "Bi", "Zr", "Zr", "Zr", "Ge", "Zr", "Si", "Zr", "Zr", "Ge", "Ge", "Ge", "Si", "Si", "Si", "Si", "Ge", "Ge", "Ge", "Ge", "Si", "Si", "Si", "Si", "Ge", "Ge", "Ge", "Ge", "Si", "Si", "Si", "Si", "Ge", "Ge", "Ge", "Ge", "Si", "Si", "Si", "Si", "Ge", "Ge", "Ge", "Ge", "Si", "Si", "Si", "Si", "Ge", "Ge", "Ge", "Ge", "Si", "Si", "Si", "Si", "Ge", "Ge", "Ge", "Ge", "Si", "Si", "Si", "Si", "Ge", "Ge", "Ge", "Ge", "Si", "Si", "Si", "Si", "Ge", "Ge", "Ge", "Zr", "Zr", "Ge", "Zr", "Zr", "Zr", "Bi", "Bi", "Bi", "Bi", "Bi", "Bi", "Zr", "Zr", "Zr", "Zr", "Zr", "Zr", "Bi", "Bi", "Bi", "Zr", "Zr", "Zr", "Bi", "Bi", "Bi", "Bi", "Bi", "Bi", "Zr", "Zr", "Zr"], "cartesian_positions_angstrom": [[3.929, 7.697, -13.792], [1.66, 2.778, -13.552], [6.849, 5.361, -13.504], [6.539, 2.33, -13.351], [3.926, 4.733, -13.088], [1.046, 7.67, -12.878], [4.391, 2.296, -11.625], [5.967, 7.636, -11.504], [3.063, 0.389, -10.953], [1.926, 3.858, -10.711], [6.251, 4.185, -10.739], [7.756, 1.801, -10.703], [3.937, 5.88, -10.504], [0.379, 6.069, -10.634], [5.77, 1.948, -9.286], [1.959, 1.615, -9.241], [5.899, 6.03, -8.919], [2.094, 5.877, -8.869], [5.934, 3.924, -7.686], [1.99, 3.755, -7.702], [5.812, 0.176, -7.628], [1.892, 7.824, -7.527], [3.944, 3.903, -6.3], [3.887, 0.016, -6.21], [0.036, 3.904, -6.28], [-0.078, 0.008, -6.21], [3.921, 5.881, -4.852], [3.921, 1.96, -4.852], [0.0, 5.881, -4.852], [0.0, 1.96, -4.852], [5.881, 1.96, -3.465], [5.881, 5.881, -3.465], [1.96, 1.96, -3.465], [1.96, 5.881, -3.465], [5.881, 3.921, -2.079], [5.881, 0.0, -2.079], [1.96, 3.921, -2.079], [1.96, 0.0, -2.079], [0.0, 0.0, -0.693], [0.0, 3.921, -0.693], [3.921, 0.0, -0.693], [3.921, 3.921, -0.693], [0.0, 1.96, 0.693], [0.0, 5.881, 0.693], [3.921, 1.96, 0.693], [3.921, 5.881, 0.693], [1.96, 5.881, 2.079], [1.96, 1.96, 2.079], [5.881, 5.881, 2.079], [5.881, 1.96, 2.079], [1.96, 0.0, 3.465], [1.96, 3.921, 3.465], [5.881, 0.0, 3.465], [5.881, 3.921, 3.465], [3.921, 3.921, 4.852], [3.921, 0.0, 4.852], [7.841, 3.921, 4.852], [7.841, 0.0, 4.852], [3.933, 5.889, 6.218], [3.935, 1.952, 6.23], [7.817, 5.873, 6.248], [7.867, 1.976, 6.269], [1.972, 5.907, 7.574], [5.877, 1.974, 7.632], [5.851, 5.875, 7.656], [2.016, 1.96, 7.659], [2.027, 3.982, 8.977], [5.865, 0.017, 9.018], [5.744, 3.909, 9.05], [1.978, 7.807, 9.009], [0.004, 3.893, 10.199], [7.826, 7.739, 10.382], [3.944, 0.018, 10.447], [3.777, 4.099, 10.644], [0.102, 1.997, 11.69], [0.177, 5.553, 11.894], [3.682, 1.946, 11.926], [5.894, 3.668, 12.283], [1.784, 7.682, 12.373], [4.327, 6.242, 12.275], [1.445, 3.252, 13.923], [6.658, 5.956, 14.19], [4.224, 0.696, 14.255], [7.21, 1.087, 14.646], [4.477, 3.704, 14.941], [1.851, 6.283, 15.008], [7.545, 4.087, 16.463], [2.272, 1.528, 16.459], [4.918, 6.737, 16.558], [2.687, 4.494, 17.335], [5.29, 1.878, 17.31], [0.035, 7.098, 17.353], [5.214, 7.04, 19.418], [-0.005, 4.421, 19.378], [2.601, 1.811, 19.375], [7.417, 1.396, 19.405], [2.187, 6.625, 19.412], [4.811, 4.005, 19.41], [2.686, 4.506, 21.521], [5.295, 1.884, 21.472], [0.06, 7.1, 21.485], [4.916, 6.737, 22.292], [7.537, 4.142, 22.288], [2.33, 1.522, 22.282], [7.151, 1.117, 23.819], [1.865, 6.361, 23.958], [4.544, 3.696, 23.907], [1.544, 3.365, 24.586], [4.188, 0.736, 24.591], [6.727, 5.967, 24.628]]}}], "notes_on_the_results": {"notes": ["the search could add or remove atoms at the chemical potentials given, as if from a reservoir, and the interface energy includes what that gained; had the two crystals been their only source, with pure elements left over, the same cells would give 1.17 J/m², or less if those elements reacted in turn"]}, "run_times": ["structure search with the learned potential PET-MAD (110 atoms): 540 s on 16 vCPUs (AMD EPYC).", "r²SCAN relaxation in our DFT code (110 atoms): 132 s on 16 vCPUs (Intel Xeon).", "r²SCAN single point in our DFT code (110 atoms): 944 s on 16 vCPUs (Intel Xeon)."]}